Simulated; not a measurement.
{"material": "amorphous Sn₆₁In₃₉ oxide", "family": "amorphous oxide semiconductors", "design": {"base": "In", "second": "Sn", "second_percent": 61, "third": null, "third_percent": 0, "fourth": null, "fourth_percent": 0}, "nominal_atomic_percent": {"In": 13.9, "O": 64.35, "Sn": 21.75}, "method": "One cell of this glass, which learned potentials quenched from the melt and DFT then relaxed. One cell's values scatter about the glass's. Springs kept the hot anions from pairing. So fast a quench leaves more disorder than a real glass has, and the composition may really crystallise or unmix. VASP then calculated the cells in r²SCAN+rVV10 at one k-point, without spin. A cell counts as relaxed if no force is over 0.15 eV/Å. A learned potential proposes how the ions follow a strain or a field, and directions in which it slides are pinned. That can leave one cell's modulus a fifth too high. The moduli are Voigt's averages, an upper bound. Neighbours are counted within 1.32 times the cation's usual distance to its three nearest anions, and their means are over the cations. The mean bond length averages each kind of bond's median. The formation energy is from the elements' crystals and molecules, whose runs had their own cutoff and k-meshes, with no correction. The electrons' responses are plain r²SCAN's. ε∞ is from our DFT code, by perturbation theory on a 3×3×3 mesh, with the cells as VASP had relaxed them. The ions' part of κ is VASP's, with Born charges from a finite field at one k-point. The spectrum is VASP's, of independent electrons on a 3×3×3 mesh, with the empty bands raised by HSE06's shift. Tauc's line is fitted where α is 30,000 to 200,000 per cm, and no gap is given where it ends well below the cells' lowest transitions. The index is at 633 nm, from our DFT code's ε∞, with that spectrum's dispersion.", "check_against_measurements": {"summary": "Against measurements on dense films and bulk glasses of oxides and oxynitrides, this method's mean error, and its root-mean-square error in a change, were: density 1% low and 5% (45 cases); Young's modulus 18% low and 21% (29 cases); index 1% high and 3% (34 cases); dielectric constant κ 3% low and 37% (76 cases); Tauc gap 13% low and 23% (31 cases, and 1 with no value). Over amorphous materials of all sorts, they were 1% high and 2% for 50 bond lengths, and 1% high and 13% for 53 coordination numbers. No formation energy or thermal conductivity was compared. Those cases had ε∞ from VASP's finite field at one k-point, so the index and κ with our DFT code's ε∞ haven't been compared with measurements.", "properties": {"density": {"bar": "met", "least_change_taken_as_resolved": "12%"}, "Young's modulus": {"bar": "missed, with an error in a change of 21% (23% among films), against a bar of 11% and 64% for predicting no change", "least_change_taken_as_resolved": "26%"}, "refractive index": {"bar": "missed, with an error in a change of 4.1% among films, against a bar of 3.5% and 19% for predicting no change", "least_change_taken_as_resolved": "7%"}, "dielectric constant κ": {"bar": "missed, with an error in a change of 37% (45% among films), against a bar of 15% and 90% for predicting no change", "least_change_taken_as_resolved": "57%"}, "mean bond length": {"bar": "missed, with an error in a change of 2.7% among films, against a bar of 2% and 22% for predicting no change", "least_change_taken_as_resolved": "4%"}, "mean coordination number": {"bar": "missed, with an error in a change of 13% (15% among films), against a bar of 10% and 69% for predicting no change", "least_change_taken_as_resolved": "17%"}}}, "atoms_in_the_cell": {"In": 14, "O": 65, "Sn": 22}, "density_g_per_cm3": 6.753, "youngs_modulus_gpa": 138.276, "mean_coordination": 5.833, "mean_bond_length_angstrom": 2.108, "formation_energy_ev_per_atom": -1.781, "static_dielectric_constant": 15.545, "refractive_index": 2.156, "bulk_modulus_gpa": 129.166, "shear_modulus_gpa": 52.315, "electronic_dielectric_constant": 4.396, "hse06_gap_between_levels_at_gamma_ev": 2.286, "failures": [], "structure_from_the_learned_potential": {"cubic_cell_side_angstrom": 10.898, "positions_angstrom": {"In": [[1.153, 7.508, 4.875], [9.213, 5.506, 2.64], [1.193, 0.399, 5.016], [9.431, 5.717, 6.672], [3.762, 7.493, 9.913], [2.824, 2.715, 3.041], [6.584, 6.945, 4.278], [1.301, 2.894, 7.749], [1.425, 5.112, 10.84], [1.584, 6.694, 7.902], [7.112, 3.248, 4.563], [6.017, 3.843, 1.626], [4.554, 4.37, 8.667], [7.388, 9.674, 9.526]], "O": [[5.763, 8.743, 5.16], [1.564, 3.634, 1.41], [4.116, 4.165, 2.35], [8.972, 3.559, 0.425], [9.533, 3.386, 3.445], [0.401, 4.623, 6.833], [7.473, 10.251, 3.737], [0.447, 9.321, 9.041], [2.91, 8.455, 8.267], [9.241, 10.89, 10.038], [2.298, 7.043, 3.149], [2.625, 6.669, 0.757], [10.402, 5.698, 4.493], [6.903, 0.747, 9.463], [0.753, 10.22, 6.724], [1.789, 9.531, 0.87], [3.788, 10.797, 9.706], [8.728, 10.896, 7.403], [5.18, 0.157, 6.054], [10.253, 8.629, 0.721], [2.603, 1.133, 7.292], [4.447, 8.613, 0.559], [4.768, 6.013, 7.158], [8.617, 3.799, 6.027], [10.237, 0.012, 3.738], [7.208, 4.911, 3.165], [5.316, 5.786, 0.703], [0.841, 2.103, 3.741], [5.954, 7.738, 9.599], [7.184, 9.414, 0.783], [2.772, 1.17, 1.52], [0.075, 8.371, 3.356], [3.646, 2.878, 10.127], [8.059, 6.351, 0.315], [5.336, 0.758, 0.725], [8.857, 8.302, 8.868], [8.861, 9.067, 5.639], [10.787, 7.48, 6.762], [7.538, 1.383, 5.611], [6.528, 3.084, 10.618], [4.683, 6.033, 4.269], [9.289, 5.656, 8.846], [2.428, 6.536, 6.073], [6.318, 2.155, 2.921], [1.26, 0.75, 9.634], [10.845, 2.071, 6.253], [6.656, 9.094, 7.591], [10.704, 6.113, 1.232], [2.347, 9.458, 4.716], [4.739, 10.349, 2.771], [5.115, 3.474, 5.33], [0.07, 1.231, 0.905], [2.995, 5.648, 9.236], [2.211, 4.151, 4.523], [8.739, 2.781, 8.781], [3.155, 3.689, 7.075], [6.52, 5.201, 8.744], [0.895, 3.448, 9.653], [7.541, 6.525, 6.169], [5.534, 7.578, 2.577], [3.245, 1.207, 4.622], [8.314, 7.45, 3.113], [0.689, 6.751, 9.753], [5.327, 2.435, 7.984], [8.388, 1.023, 1.578]], "Sn": [[8.404, 1.726, 10.533], [3.705, 10.392, 0.936], [1.072, 7.755, 1.683], [7.126, 10.224, 5.954], [4.243, 1.949, 6.331], [9.18, 9.169, 3.643], [2.176, 10.327, 8.342], [3.71, 5.064, 5.637], [6.381, 7.046, 7.715], [6.591, 0.242, 2.188], [4.229, 9.949, 4.633], [6.369, 7.564, 0.779], [5.104, 1.526, 9.769], [1.825, 2.189, 0.055], [3.983, 6.211, 2.339], [7.989, 4.528, 9.853], [0.215, 3.823, 4.887], [10.062, 1.662, 2.606], [10.011, 9.283, 7.426], [0.09, 10.337, 10.766], [8.882, 1.993, 6.956], [9.725, 7.123, 10.284]]}}, "structure_relaxed_by_dft": {"cubic_cell_side_angstrom": 10.895, "positions_angstrom": {"In": [[1.142, 7.483, 4.868], [9.214, 5.496, 2.632], [1.185, 0.393, 5.0], [9.434, 5.711, 6.673], [3.777, 7.488, 9.91], [2.825, 2.716, 3.038], [6.585, 6.927, 4.275], [1.311, 2.888, 7.753], [1.44, 5.113, 10.839], [1.593, 6.684, 7.896], [7.121, 3.241, 4.563], [6.014, 3.848, 1.632], [4.563, 4.364, 8.67], [7.395, 9.676, 9.52]], "O": [[5.755, 8.717, 5.168], [1.55, 3.635, 1.415], [4.103, 4.167, 2.324], [8.966, 3.565, 0.442], [9.503, 3.377, 3.468], [0.408, 4.619, 6.833], [7.458, 10.237, 3.736], [0.451, 9.314, 9.038], [2.911, 8.451, 8.266], [9.236, 10.89, 10.045], [2.306, 7.054, 3.149], [2.622, 6.682, 0.752], [10.41, 5.694, 4.481], [6.899, 0.751, 9.47], [0.758, 10.222, 6.719], [1.783, 9.535, 0.885], [3.773, 10.797, 9.707], [8.743, 10.893, 7.414], [5.179, 0.153, 6.041], [10.245, 8.626, 0.719], [2.619, 1.129, 7.296], [4.451, 8.622, 0.559], [4.767, 6.021, 7.156], [8.6, 3.8, 6.049], [10.224, 0.011, 3.723], [7.209, 4.911, 3.162], [5.315, 5.796, 0.692], [0.835, 2.105, 3.728], [5.966, 7.741, 9.598], [7.189, 9.424, 0.792], [2.76, 1.172, 1.519], [0.071, 8.366, 3.353], [3.63, 2.868, 10.112], [8.057, 6.351, 0.316], [5.324, 0.762, 0.728], [8.859, 8.298, 8.863], [8.869, 9.075, 5.628], [10.783, 7.472, 6.759], [7.543, 1.374, 5.612], [6.515, 3.093, 10.615], [4.685, 6.015, 4.259], [9.284, 5.65, 8.846], [2.436, 6.537, 6.067], [6.311, 2.156, 2.924], [1.245, 0.753, 9.619], [10.843, 2.064, 6.252], [6.661, 9.098, 7.584], [10.708, 6.11, 1.236], [2.339, 9.45, 4.712], [4.727, 10.35, 2.78], [5.122, 3.469, 5.325], [0.059, 1.234, 0.902], [3.001, 5.642, 9.236], [2.213, 4.153, 4.519], [8.736, 2.78, 8.788], [3.161, 3.688, 7.074], [6.525, 5.202, 8.735], [0.883, 3.455, 9.652], [7.551, 6.532, 6.17], [5.527, 7.581, 2.584], [3.232, 1.219, 4.623], [8.308, 7.44, 3.104], [0.689, 6.744, 9.744], [5.331, 2.425, 7.979], [8.375, 1.031, 1.579]], "Sn": [[8.397, 1.73, 10.533], [3.699, 10.392, 0.942], [1.07, 7.755, 1.681], [7.125, 10.22, 5.944], [4.246, 1.947, 6.321], [9.168, 9.161, 3.632], [2.178, 10.323, 8.336], [3.714, 5.059, 5.636], [6.38, 7.05, 7.708], [6.582, 0.245, 2.192], [4.226, 9.92, 4.638], [6.373, 7.575, 0.79], [5.095, 1.521, 9.765], [1.809, 2.189, 0.055], [3.981, 6.212, 2.334], [7.985, 4.531, 9.857], [0.226, 3.82, 4.889], [10.051, 1.67, 2.602], [10.014, 9.277, 7.417], [0.089, 10.332, 10.76], [8.887, 1.988, 6.961], [9.723, 7.118, 10.277]]}}, "run_times": ["melt and quench on the learned potential PET-MAD-S 1.6 (101 atoms): 7,443 s on 16 vCPUs (AMD EPYC).", "melt and quench on the learned potential PET-MAD-S 1.6 (101 atoms): 8,531 s on 4 vCPUs (AMD EPYC).", "r²SCAN response to a field in our DFT code, 4 runs (101 atoms): 29 to 32 s each on one H100."]}